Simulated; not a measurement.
{"formula": "Nb", "space_group": "Im-3m", "property": "relaxed structure and ground state", "method": {"name": "r²SCAN", "program": "dft", "in_general": "The crystal is relaxed with density functional theory in a plane-wave PAW code, using r²SCAN, a meta-GGA functional, with spin. DFT starts from a learned potential's guess (PET-MAD or PET-OMat) where that lies near the starting structure, and from the starting structure too where the guess goes far. A few collinear magnetic orders are tried wherever a moment survives, and the relaxation keeps the starting symmetry unless such an order lowers it. All this is at 0 K, for perfectly ordered crystals, without zero-point energy, spin–orbit coupling, a Hubbard U or long-range dispersion forces."}, "values": {"volume_Å3_per_atom": 18.01, "density_g_per_cm3": 8.57, "formation_energy_eV_per_atom": 0.0, "cohesive_energy_eV_per_atom": 6.43, "band_gap_eV": 0.0, "magnetic_order": "none"}, "structure": {"cell": {"a": 3.302}, "sites": [["Nb", "2a", 0, 0, 0]], "relaxed_in": "r²SCAN", "starting_structure": "a measured one from the Crystallography Open Database", "before_relaxation": {"space_group": "Im-3m", "cell": {"a": 3.306}, "sites": [["Nb", "2a", 0, 0, 0]]}}, "measured": ["Measured at an unlisted temperature: a = 3.300 Å (Wyckoff, Crystal Structures, volume 1, 1963; COD 9008546). The relaxed volume is 0.2% larger.", "The calculation began from the structure of COD 1539041 (Roberge, Journal of the Less-Common Metals 40, 161, 1975)."], "notes_on_the_results": {"notes": ["Relaxed Nb: space group Im-3m, 1 atom in the primitive cell, 18.01 Å³ per atom, 8.57 g/cm³", "Neighbours: Nb has 14 Nb (8 at 2.86 and 6 at 3.30 Å).", "Formation energy: 0.000 eV per atom, from bcc Nb (space group Im-3m).", "Magnetism: no moments. No lower state came from starting with parallel or opposed spins.", "Band gap (r²SCAN): none, so it is a metal. The density of states at the Fermi level, averaged over about 0.1 eV, is 1.42 per eV per atom."]}, "run_times": {"this_calculation": ["r²SCAN single point, 7 runs: from 1 s (1 atom, 8×8×8 k-mesh, spin-polarised) to 11 s (2 atoms, 2,048 k-points, spin-polarised, light settings) on 4 vCPUs (AMD EPYC), summing to 23 s.", "r²SCAN relaxation, 2 runs (1 atom): 5 s (17×17×17 k-mesh, 5 steps) and 9 s (23×23×23 k-mesh, 4 steps) on 4 vCPUs (AMD EPYC).", "r²SCAN single point with band energies (1 atom, 14×14×14 k-mesh, bands at 376 k-points): 3 s on 4 vCPUs (Intel Xeon).", "Together these used 2.7 vCPU-minutes."]}}